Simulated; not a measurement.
{"formula": "BaGa(BO3)F2", "space_group": "P6_3/m", "property": "point defect", "of": {"defect": "Be on B's site"}, "method": {"name": "HSE06 supercell at one k-point, with the atoms held where r²SCAN left them after a search in PBEsol, and corrected for its size", "program": "VASP 6.6.1, with our DFT code for the band gap and the permittivities, and pydefect 0.10.1 for the correction", "known_error": "Only two deep acceptors' levels were checked, which were 0.06 and 0.13 eV deeper than measured; it binds localised holes less deeply than our study in r²SCAN, by up to 2 eV in the widest gaps."}, "notes": ["Charges from +1 to −1 were calculated, in a supercell of 64 atoms whose images lie 9.6 Å apart. There, at one mean-value k-point, away from Γ, VASP relaxed eight defect structures with PBEsol, and then, with r²SCAN, the best at each charge that the defect held. A relaxation stops, often at its first step in the second functional, once it is predicted to gain under 4 meV more in the first or 8 meV in the second, and that gain is counted. One that runs out of steps may have up to 50 meV left. The size correction (after Kumagai and Oba) uses a static permittivity of 9.4 to 10.1 by axis.", "Each charge's spin was chosen in PBEsol, at a k-point that splits degenerate levels, so a higher one may be the true one. Only the nearest neighbours are listed, so longer bonds may be left out.", "The remaining notes are on the crystal's structure and ground state.", "The gap in r²SCAN is typically 20 to 30% too narrow, by our tests."], "caution": "Some of these results are doubtful; see the notes after them.", "values": {"host_band_gap_eV": 7.21, "stable_charges": null, "transition_levels": [{"charges": "+1/0", "above_valence_band_eV": null, "below_conduction_band_eV": null}, {"charges": "0/-1", "above_valence_band_eV": 1.39, "below_conduction_band_eV": 5.82}]}, "structure": {"cell": {"a": 4.894, "c": 9.579}, "sites": [["Ba", "2b", 0, 0, 0], ["Ga", "2c", "1/3", "2/3", 0.25], ["B", "2d", "2/3", "1/3", 0.25], ["O", "6h", 0.3753, 0.0652, 0.25], ["F", "4f", "1/3", "2/3", 0.0457]], "relaxed_in": "r²SCAN", "starting_structure": "a measured one from the Crystallography Open Database"}, "ground_state": {"method": "r²SCAN", "program": "our DFT code", "energy_above_hull_meV_per_atom": 0, "magnetic_order": "none"}, "notes_on_the_results": {"notes": ["VASP then ran HSE06 on three of the defect's structures and on the perfect cell, with the atoms held. Those are the states that were stable in r²SCAN or might become so, and the hybrid hasn't tested any other charge. The valence-band top is the perfect cell's highest level, moved by r²SCAN's step from its k-point to the true top, and the gap of 7.2 eV is HSE06's by our DFT code.", "The study in r²SCAN has these doubts. At a charge of +1 the second hole comes out 2.09 eV less deep than the first, but from plain r²SCAN, which tends to spread such carriers. So that charge may well lie lower, and its energy and levels aren't settled. By this method a hole also traps itself in the perfect crystal, by 1.03 eV, so no more than the rest of its depth binds it to the defect. The hybrid ran only on its structures, so a level beside a charge of +1 isn't settled here either.", "As the Fermi level rises through the gap, the defect's charge seems to go from +1 to 0, then −1. (+1/0) isn't settled, and came out 0.64 eV above the valence-band top and 6.57 eV below the conduction-band bottom. (0/−1) lies 1.39 eV above the valence-band top and 5.82 eV below the conduction-band bottom.", "Counting from the valence-band top, the study from r²SCAN's energies, in the same gap, has (+1/0) unsettled at 0.13 eV; (0/−1) at 2.22 eV. That study's energy at a charge of 0 isn't plain r²SCAN's, whose self-interaction tends to spread a carrier. The trapped hole's energy is taken from its orbital, as calculated in the same structure without that carrier. Not all of that study's levels are settled.", "At a charge of −1, it has 3 O at 1.52 Å, where B had 3 O at 1.37 Å. At a charge of 0, with one unpaired electron and 78% of the atoms' spin on one O, it has 3 O at 1.48 to 1.59 Å, where B had 3 O at 1.37 Å. At a charge of +1, with two unpaired electrons and 85% of the atoms' spin on three O, it has 3 O at 1.50 to 1.53 Å, where B had 3 O at 1.37 Å.", "With self-interaction taken out, the study in r²SCAN traps a hole 2.22 eV from the valence-band top, at a charge of 0. Methods can differ by half an eV or more on such a carrier, even on one structure.", "HSE06 often makes so wide a gap too narrow, by a few tenths of an eV or, in the widest, by over 2 eV, so levels may lie further from one edge or both than is given, and one just inside the true gap may be missed."]}, "run_times": {"this_property": ["Our DFT code, r²SCAN single point (16 atoms, 75 k-points): 12 s on 4 vCPUs (AMD EPYC).", "Our DFT code, HSE06 single point with band energies (16 atoms, 32 k-points, bands at 1 k-point): 29 s on 16 vCPUs (AMD EPYC).", "Our DFT code, r²SCAN single point with band energies (16 atoms, 108 k-points, bands at 4 k-points): 19 s on 4 vCPUs (Intel Xeon).", "Our DFT code, r²SCAN DFPT Γ-point phonons, permittivity and Born charges with their ground state (16 atoms, 75 k-points, further k-points of its own for the field's response): 20 s on 16 vCPUs (AMD EPYC).", "pydefect, finite-size charge corrections, 14 runs: 2 to 3 s each on 4 vCPUs, summing to 32 s.", "Its runs, timed or not, include those on the perfect crystal, and the semilocal search for the defect's structures."]}}